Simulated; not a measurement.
{"formula": "Ti2PdAu2", "space_group": "Cmcm", "property": "magnetic ground state among collinear orders", "method": {"name": "r²SCAN", "program": "dft", "known_error": "On metals with no moment on V to Ni or in an f shell in our tests, it told rightly whether a magnet has a net moment or is an antiferromagnet in 4 of 7, gave moments to 7 of 18 that have no magnetic order, and made weak magnets' moments several times too large. Its competing phases and elements may have used any of our builds. Put on one zero, their energies agreed within 0.13 meV per atom in nine of ten, but about one magnetic run in fifty ended in another state."}, "notes": ["The moments are spins alone, and a site's is that within a sphere whose radius is about 0.4 of its atom's shortest bond.", "The values with spin–orbit coupling rest on a further run, with no atom moved and the spins started along c. All the others leave it out.", "r²SCAN can give a metal moments that are too large, or that the real one lacks, and can choose the wrong order."], "caution": "Some of these results are doubtful; see the notes after them.", "structure": {"cell": {"a": 14.396, "b": 4.85, "c": 4.704}, "sites": [["Ti", "8g", 0.0985, 0.2036, 0.25], ["Pd", "4c", 0, 0.686, 0.25], ["Au", "8g", 0.1948, 0.7009, 0.25]], "relaxed_in": "r²SCAN", "starting_structure": "a calculated one, made by putting other elements into a structure from the Materials Project or the Crystallography Open Database and relaxing it with the learned potential PET-OMat"}, "values": {"magnetic_order": "antiferromagnetic", "kind_of_order_is_decided_in_this_method": true, "net_moment_μB_per_formula_unit": 0.0, "site_moments_μB": {"Ti": [0.76, -0.76], "Pd": [0.08, -0.08]}, "with_spin_orbit": {"sizes_of_spin_moments_μB": {"Ti": 0.74}}, "without_it_on_the_same_k_points": {"sizes_of_spin_moments_μB": {"Ti": 0.75}}, "list_of_orders": [{"order": "the ground state's order (spins opposed in none of the Ti–Ti pairs at 2.81 Å, none at 3.08 Å, none at 3.71 Å, none at 4.85 Å and all at 4.99 Å)", "energy_meV_per_magnetic_atom": -8.7}, {"order": "spins opposed in none of the Ti–Ti pairs at 2.81 Å, none at 3.08 Å, all at 3.71 Å, all at 4.85 Å and half at 4.99 Å", "energy_meV_per_magnetic_atom": -3.2}, {"order": "parallel spins", "energy_meV_per_magnetic_atom": 0}, {"order": "spins opposed in none of the Ti–Ti pairs at 2.81 Å, half at 3.08 Å, half at 3.71 Å, all at 4.85 Å and half at 4.99 Å (0.6 μB on Ti)", "energy_meV_per_magnetic_atom": 17.0}, {"order": "spins opposed in all of the Ti–Ti pairs at 2.81 Å, none at 3.08 Å, all at 3.71 Å, all at 4.85 Å and half at 4.99 Å (0.6 μB on Ti)", "energy_meV_per_magnetic_atom": 67}]}, "ground_state": {"method": "r²SCAN", "program": "dft", "energy_above_hull_meV_per_atom": 67}, "notes_on_the_results": {"notes": ["By their coarse meshes of k-points, the list's energies can be several meV off.", "Spins are parallel out to 4.85 Å, and opposed in all of the Ti–Ti pairs at 4.98 Å and in none at 5.49 Å. The spins form (100) layers 2.8 to 4.4 Å apart, two up and two down.", "This is the lowest state found from 20 collinear starts. The list's distances and energies, per Ti, are from rougher runs with fewer k-points, on the structure relaxed from parallel spins. With the two compared states relaxed and with the full k-points, this state lies 9.3 meV per Ti below parallel spins. The list leaves out further states, from +22 up."]}}